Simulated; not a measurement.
{"formula": "VRu3", "space_group": "P6_3/mmc", "property": "magnetic ordering temperature, exchange couplings and magnons", "method": {"name": "r²SCAN linear response, with a classical Monte Carlo", "program": "The DFT code and UppASD 6.0.2"}, "notes": ["The spins are turned slightly, with all the electrons free to relax, and the energy is mapped on E = −Σ J e·e over pairs of unit vectors, so a positive J favours parallel spins.", "The model leaves out anisotropy, which can hold a collinear order against a small gain.", "The Curie–Weiss temperature is much rougher than an ordering temperature, and can have the wrong sign where couplings compete.", "A coupling's neighbours are the number of such pairs that an atom of its first site has, on average."], "caution": "Some of these results are doubtful; see the notes after them.", "structure": {"cell": {"a": 5.415, "c": 4.234}, "sites": [["V", "2c", "1/3", "2/3", 0.25], ["Ru", "6h", 0.8307, 0.6614, 0.25]], "relaxed_in": "r²SCAN", "starting_structure": "a calculated one from the Materials Project"}, "values": {"curie_temperature_K": null, "mean_field_temperature_K": null, "curie_weiss_temperature_K": 155, "model_keeps_the_order": false, "magnon_bandwidth_meV": null, "mean_spins_with_what_they_induce_μB": {"V": 0.3}, "chief_couplings": [{"pair": "V–V", "distance_Å": 3.78, "neighbours": 6, "J_meV": 4.24}, {"pair": "V–V", "distance_Å": 4.23, "neighbours": 2, "J_meV": 0.44}, {"pair": "V–V", "distance_Å": 5.41, "neighbours": 6, "J_meV": 2.22}, {"pair": "V–V", "distance_Å": 6.6, "neighbours": 6, "J_meV": 1.07}, {"pair": "V–V", "distance_Å": 6.87, "neighbours": 12, "J_meV": 0.53}, {"pair": "V–V", "distance_Å": 7.08, "neighbours": 6, "J_meV": -0.77}, {"pair": "V–V", "distance_Å": 8.47, "neighbours": 2, "J_meV": -1.23}]}, "ground_state": {"method": "r²SCAN", "program": "dft", "energy_above_hull_meV_per_atom": 71, "magnetic_order": "ferromagnetic"}, "notes_on_the_results": {"notes": ["In this calculation it is a metal.", "All of one atom's couplings add up to: V +40.1 meV. The model fades them out between 12 and 24 Å, and each sum is of the faded ones, though the chief couplings are given whole.", "Cooled in UppASD, the model ends in a spiral with a period of about 30 Å, 1.5 meV per spin below this order. That gain is 6.8% of the cooled state's energy. In that state the V–V pairs at 7.08 Å that are parallel in this order have a mean cosine of +0.22, and the V–V pairs at 8.47 Å that are parallel in this order have a mean cosine of −0.22.", "In a classical Monte Carlo (UppASD) the cooled state orders at 126 K, against 166 K in mean field. Since that state isn't the collinear order that was calculated, neither of its temperatures is given as a value. Couplings from small turns may not hold so far from the calculated order, so they suggest only that turning some spins would lower it. Moments this small change their size as they turn, which the model leaves out, so the temperatures may be wrong by a factor of two or more.", "The response is on a k-mesh of 972 points, with a smearing of 0.1 eV.", "A metal's distant couplings converge slowly. In our test on 142 metals of up to 16 atoms, by the force theorem, a k-mesh 1.5 times as fine, with the couplings faded out by 36 Å, changed the mean-field temperature by a median 1%. It changed those stiffnesses and magnon speeds that we would give as values by a median 3%, and one in ten by over 14%, and it reversed the order's stability against small turns in 9 of the metals.", "The remaining notes are on the crystal's structure and ground state.", "DFT often gives a metal weak moments that the real one lacks, so this one's may not be real."]}, "run_times": {"this_property": ["r²SCAN single point (8 atoms, 175 k-points, spin-polarised, light settings): 8 s on 4 vCPUs (AMD EPYC).", "r²SCAN single point with exchange couplings (8 atoms, 972 k-points, spin-polarised): 7.0 min on 8 vCPUs (Intel Xeon).", "UppASD, classical Heisenberg Monte Carlo temperature scan with the model's ground state (2 spins and 1,090 couplings per cell, supercells of some thousands of spins): 9.5 min on 2 vCPUs (AMD EPYC).", "Together these used 75 vCPU-minutes."]}}